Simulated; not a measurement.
{"conductor": "NiAl (CsCl type)", "boundary": "Σ5 (310)[001] symmetric tilt boundary", "disorientation_deg": 36.9, "guest": "Cl in place of Ni", "series": ["The resistance that guests add to the Σ5 (310)[001] symmetric tilt boundary of NiAl (CsCl type)", "The resistance that Cl adds to conductors' grain boundaries"], "method": "Landauer transmission at zero bias between two semi-infinite perfect crystals, from plane-wave PAW DFT in our DFT code, in r²SCAN, PBEsol and LAK (the meta-GGA of Lebeda, Aschebrock and Kümmel), all on one structure. The junction's potential comes from a slab of 110 atoms, with about 15 Å or more of each crystal, k-points that span 38 Å or more, a Gaussian smearing of 0.1 eV and no search for lower electronic states. The program then solved that slab again with Fermi–Dirac occupations at 300 K, on k-points that it chose for an error of 1% in the resistance (280 inequivalent ones in r²SCAN, where the table of runs counts the first run's). Each crystal's potential comes from a bulk run of its own. The plane waves fade out smoothly around 480 eV in r²SCAN, 390 eV in PBEsol and 570 eV in LAK. The conductance per area, G, is averaged over the electrons' energies at 300 K, with the atoms at rest, and is summed over 756 inequivalent k-points in r²SCAN, which the program refined. With G₁ and G₂ the perfect crystals' ballistic conductances, the specific resistance is 1/G − (1/G₁ + 1/G₂)/2, a formula that takes the arriving electrons' directions to be randomised. 1 fΩ m² is 10⁻¹⁵ Ω m². Those sizes and methods are of the cell with 3.86 guests per nm². The clean boundary has the same cutoffs, in its own repeat.", "structure_found_by": "The clean boundary is flat, ordered and at 0 K. 664 trials on interatomic potentials, ranked by the learned potential PET-MAD, proposed its forms, at the crystal's own composition. r²SCAN relaxed the best in a periodic bicrystal, whose boundaries are about 13 Å apart, and this is the lowest that ended soundly, or the simplest that ties with it. It was then set between two perfect crystals at r²SCAN's lattice, which were held at the offset of that bicrystal's grains, and r²SCAN relaxed the 19 Å between them again, in a slab with about 7 Å or more of each. At 1.29 guests per nm², a learned potential proposed the guest's sites, r²SCAN relaxed 4 of them, and the lowest sound one was taken. Each denser cell starts from that site in a smaller repeat, with no new search, so it needn't be the lowest form at its coverage, and whether it would form wasn't calculated. Every cell was relaxed as a bicrystal with guests at one of its two boundaries, whose grains could part and slide, and then between perfect crystals as the clean one was. The guests are an ordered array, and not a random one. The dilute guest had no moment over 0.1 μB, so no cell has spin.", "tests": "On 15 ordered grain boundaries in 11 conductors, 25 Å of each crystal in the slab changed the resistance by at most 0.5%. Relaxing a region about 10 Å thicker around each of those boundaries changed its resistance by at most 2%. As a second code, SIESTA with TBtrans repeated 200 of our smaller ordered boundaries in PBEsol, on the same structures and by the same formula. Of those, 95 had a guest, and 183 were drawn at random. It gave no result on 2 more. Our DFT code's whole resistance differed from SIESTA's by a median 1.3%, and by at most 20%. In seven null tests, in which the guest was the host's own atom in a shaken supercell, the resistance came within 1.5% of the clean boundary's, and our margin for a real change is twice that. Without the refined run, what the guests add in the main method moved by a median 0.2% of the clean boundary's resistance, and by at most 3%, in 51 cells of 19 cases. A null test at copper's coherent twin was then 3.6% off, so without that run the margin is 7% at a boundary that reflects under a tenth.", "lab_check": "We found no usable measurement of what a known amount of an impurity adds to a boundary's resistance. On elemental metals' clean boundaries this method missed its lab check, as in earlier studies, since real polycrystals resisted up to several times as much.", "the_dilute_site": {"about": "In r²SCAN, PBEsol and RPBE, on r²SCAN's structures, scaled to each method's lattice, at a fixed length and at 0 K. A negative energy favours the boundary over the guest's lowest such site in the bulk. In 20 tests, twice the area moved such an energy by about 0.04 eV on average (3 to 6% of the mean size), and by 0.2 eV at most. The lab check above isn't of these energies.", "sort": "in place of Ni", "distance_from_the_boundary's_plane_A": 0.62, "segregation_energy_eV": {"r²SCAN": -2.0, "PBEsol": -1.73, "RPBE": -1.64}}, "by_coverage": [{"guests_per_nm2": 1.29, "guests'_spacing_along_their_rows_and_between_those_A": [8.6, 9.0], "results": {"r²SCAN": {"specific_resistance_fOhm_m2": 0.797, "conductance_per_fOhm_m2": 0.5569, "perfect_crystal's_ballistic_conductance_per_fOhm_m2": 1.0, "percent_of_channels_reflected": 44.4, "program's_estimate_of_the_k_sum's_error_in_the_conductance_percent": 1.0}, "PBEsol": {"specific_resistance_fOhm_m2": 0.773, "conductance_per_fOhm_m2": 0.5661, "perfect_crystal's_ballistic_conductance_per_fOhm_m2": 1.01, "percent_of_channels_reflected": 43.7, "program's_estimate_of_the_k_sum's_error_in_the_conductance_percent": 1.0}, "LAK": {"specific_resistance_fOhm_m2": 0.828, "conductance_per_fOhm_m2": 0.5463, "perfect_crystal's_ballistic_conductance_per_fOhm_m2": 0.997, "percent_of_channels_reflected": 45.2, "program's_estimate_of_the_k_sum's_error_in_the_conductance_percent": 0.9}}, "clean_boundary's_specific_resistance_fOhm_m2": {"r²SCAN": 0.574, "PBEsol": 0.556, "LAK": 0.594}, "added_resistance_fOhm_m2": {"r²SCAN": 0.223, "PBEsol": 0.217, "LAK": 0.234}, "added_as_percent_of_the_clean": {"r²SCAN": 39, "PBEsol": 39, "LAK": 39}, "agreement": "All 3 methods with a value have it raise the resistance, by 39%.", "in_r²SCAN": {"guest's_neighbours_within_1.25_times_its_shortest_bonds_A": {"Ni": [2.17, 2.29], "Al": [2.37, 2.37]}, "widening_over_the_clean_boundary_A": 0.08, "grains'_slide_from_the_start_A": 0.1, "largest_change_in_a_distance_under_3.5_A_from_the_start_A": 0.04, "guest's_Bader_charge_e": "left out, as the program doubted its basins"}}, {"guests_per_nm2": 3.86, "guests'_spacing_along_their_rows_and_between_those_A": [2.9, 9.0], "doubts": ["Some of these results are doubtful; see the notes after them."], "results": {"r²SCAN": {"specific_resistance_fOhm_m2": 1.09, "conductance_per_fOhm_m2": 0.4778, "perfect_crystal's_ballistic_conductance_per_fOhm_m2": 1.0, "percent_of_channels_reflected": 52.3, "program's_estimate_of_the_k_sum's_error_in_the_conductance_percent": 0.7}, "PBEsol": {"specific_resistance_fOhm_m2": 1.04, "conductance_per_fOhm_m2": 0.4912, "perfect_crystal's_ballistic_conductance_per_fOhm_m2": 1.01, "percent_of_channels_reflected": 51.2, "program's_estimate_of_the_k_sum's_error_in_the_conductance_percent": 0.7}, "LAK": {"specific_resistance_fOhm_m2": 1.14, "conductance_per_fOhm_m2": 0.4677, "perfect_crystal's_ballistic_conductance_per_fOhm_m2": 0.998, "percent_of_channels_reflected": 53.1, "program's_estimate_of_the_k_sum's_error_in_the_conductance_percent": 0.7}}, "clean_boundary's_specific_resistance_fOhm_m2": {"r²SCAN": 0.574, "PBEsol": 0.556, "LAK": 0.594}, "added_resistance_fOhm_m2": {"r²SCAN": 0.52, "PBEsol": 0.486, "LAK": 0.541}, "added_as_percent_of_the_clean": {"r²SCAN": 91, "PBEsol": 87, "LAK": 91}, "agreement": "All 3 methods with a value have it raise the resistance, by 87% to 91%.", "in_r²SCAN": {"guest's_neighbours_within_1.25_times_its_shortest_bonds_A": {"Ni": [2.2, 2.26], "Al": [2.54, 2.54]}, "widening_over_the_clean_boundary_A": 0.29, "grains'_slide_from_the_start_A": 0.37, "largest_change_in_a_distance_under_3.5_A_from_the_start_A": 0.27, "guest's_Bader_charge_e": "left out, as the program doubted its basins"}, "notes_on_the_results": {"doubts": ["From its start at the searched site the grains slid by 0.4 Å, and neighbours' distances changed by up to 0.3 Å. So the boundary has changed its form, and the added resistance includes that."]}}], "the_boundary": {"about": "In r²SCAN, for the clean boundary in the periodic bicrystal. A bond joins unlike atoms within 3.1 Å. An atom is disturbed if its neighbours lie, as a root mean square, over a tenth of the shortest bond from their places in either grain.", "lattice_constants_A": [2.864, 2.864, 2.864], "energy_J_m2": 1.22, "excess_volume_A3_per_A2": 0.39, "repeat's_area_A2": 25.9, "the_boundary's_plane_is": "a mirror", "disturbed_atoms_per_nm2": 38.6, "net_bonds_missing_per_nm2": 15.4, "shortest_distances_A": {"bicrystal": {"Al–Al": 2.55, "Al–Ni": 2.41, "Ni–Ni": 2.36}, "bulk": {"Al–Al": 2.86, "Al–Ni": 2.48, "Ni–Ni": 2.86}}}, "structure_at_3.86_guests_per_nm2": {"guest's_place_among_the_atoms_between_counted_from_0": 19, "repeat_in_the_plane_A": [[2.8638, 0.0, 0.0], [0.0, 9.056, 0.0]], "lower_crystal": {"fills_the_heights_below_A": 3.362, "vectors_A": [[2.8638, 0.0, 0.0], [0.0, 9.056, 0.0], [0.0, -2.7168, 0.9056]], "atoms_A": [["Ni", 0.001, -0.009, 6.531], ["Al", 1.433, -0.914, 8.343]]}, "atoms_between_A": [["Al", 1.433, 3.617, 3.815], ["Ni", 0.001, 8.139, 3.815], ["Al", 1.433, 0.9, 4.719], ["Ni", 0.001, 5.425, 4.729], ["Al", 1.433, 7.239, 5.633], ["Ni", 0.001, 2.714, 5.616], ["Ni", 0.001, 0.017, 6.537], ["Al", 1.433, 4.519, 6.543], ["Ni", 0.001, 6.321, 7.456], ["Al", 1.433, 1.823, 7.437], ["Al", 1.433, 8.154, 8.31], ["Ni", 0.001, 3.628, 8.376], ["Ni", 0.001, 0.923, 9.262], ["Al", 1.433, 5.408, 9.291], ["Ni", 0.001, 7.234, 10.098], ["Al", 1.433, 2.752, 10.178], ["Al", 1.433, 8.983, 11.003], ["Ni", 0.001, 4.501, 11.201], ["Al", 1.433, 6.41, 11.899], ["Cl", 0.001, 1.26, 12.625], ["Ni", 0.001, 8.096, 13.062], ["Al", 1.433, 4.077, 13.389], ["Al", 1.433, 6.706, 14.533], ["Ni", 0.001, 2.304, 14.566], ["Al", 1.433, 0.334, 15.309], ["Ni", 0.001, 4.862, 15.355], ["Ni", 0.001, 7.623, 16.288], ["Al", 1.433, 3.101, 16.301], ["Ni", 0.001, 1.258, 17.124], ["Al", 1.433, 5.8, 17.181], ["Al", 1.433, 8.518, 18.085], ["Ni", 0.001, 3.995, 18.09], ["Al", 1.433, 2.161, 18.969], ["Ni", 0.001, 6.705, 18.999], ["Ni", 0.001, 0.362, 19.892], ["Al", 1.433, 4.893, 19.904], ["Al", 1.433, 7.611, 20.806], ["Ni", 0.001, 3.07, 20.779], ["Al", 1.433, 1.266, 21.703], ["Ni", 0.001, 5.796, 21.713], ["Al", 1.433, 3.977, 22.604], ["Ni", 0.001, 8.51, 22.627]], "upper_crystal": {"fills_the_heights_above_A": 23.065, "vectors_A": [[-2.8638, 0.0, 0.0], [0.0, -9.056, 0.0], [0.0, 2.7168, 0.9056]], "atoms_A": [["Ni", 2.865, 3.981, 18.084], ["Al", 1.433, 4.887, 19.895]]}}, "run_times": ["r²SCAN relaxation between two leads, in our DFT code, 3 runs (74 to 216 atoms): 13 to 18 s each on one H200.", "r²SCAN relaxation of a bicrystal and its third vector, in our DFT code, 2 runs (168 atoms): 9 to 15 s each on one H200.", "r²SCAN transmission in our DFT code, 3 runs (110 to 324 atoms): 114 to 1,928 s each on one H200.", "PBEsol transmission in our DFT code, 3 runs (110 to 324 atoms): 84 to 464 s each on one H200.", "LAK transmission in our DFT code, 3 runs (110 to 324 atoms): 125 to 3,132 s each on one H200.", "r²SCAN relaxation of a bicrystal and its third vector, in our DFT code, 2 runs (56 atoms): 21 to 121 s each on 16 vCPUs (AMD EPYC)."]}